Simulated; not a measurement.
{"formula": "Tb(SO4)(OH)", "space_group": "P2_1/c", "property": "effective masses", "method": {"name": "r²SCAN without spin–orbit coupling or phonons, as the bare bands' conductivity masses, averaged over each edge's carriers at 300 K", "program": "Our DFT code and BoltzTraP2 26.3.1"}, "notes": ["A carrier's mass is the harmonic mean over directions.", "The distance to the next band is the least at one k-point, among the states within 0.1 eV of the edge.", "A density-of-states mass gives the effective density of states at 300 K, and can lie under the conductivity mass where a band isn't parabolic.", "Real 4f levels, which are left out, can lie within the gap, and then take the place of a band edge.", "The remaining notes are on the crystal's structure and ground state.", "Tb is calculated as trivalent, with its 4f electrons held in the core, so their moment and levels are left out. Its PAW file is pslibrary's, regenerated with an added f projector that was set by agreement with VASP.", "Tb's filled 4f level can really lie above the anions' bands, and narrow the gap greatly.", "The gap in r²SCAN is usually too narrow, unless a real 4f level lies inside it."], "caution": "Some of these results are doubtful; see the notes after them.", "structure": {"cell": {"a": 7.989, "b": 10.945, "c": 11.042, "beta": 132.5}, "sites": [["Tb", "4e", 0.2109, 0.0618, 0.3723], ["Tb", "4e", 0.2777, 0.5758, 0.5895], ["H", "4e", 0.0466, 0.12, 0.8821], ["H", "4e", 0.4493, 0.5874, 0.1431], ["S", "4e", 0.1336, 0.1713, 0.6345], ["S", "4e", 0.4091, 0.691, 0.366], ["O", "4e", 0.0293, 0.5459, 0.6298], ["O", "4e", 0.0482, 0.5953, 0.9027], ["O", "4e", 0.0962, 0.1995, 0.1565], ["O", "4e", 0.125, 0.1721, 0.4973], ["O", "4e", 0.2297, 0.6277, 0.3497], ["O", "4e", 0.3189, 0.7376, 0.206], ["O", "4e", 0.3542, 0.1263, 0.7832], ["O", "4e", 0.4069, 0.1045, 0.0711], ["O", "4e", 0.4854, 0.0126, 0.3566], ["O", "4e", 0.4933, 0.7058, 0.9799]], "relaxed_in": "r²SCAN", "starting_structure": "a measured one from the Crystallography Open Database"}, "values": {"electron_mass_mₑ": 3.4, "electron_masses_by_direction_mₑ": {"at 17° from a": 2.6, "at 17° from the normal to the ab plane": 3.5, "along b": 4.9}, "electron_density_of_states_mass_mₑ": 2.6, "effective_density_of_conduction_states_at_300_K_per_cm3": 1e+20, "conduction_bottom_at": "Γ", "distance_to_the_next_conduction_band_eV": 0.0, "hole_mass_mₑ": 8.3, "hole_masses_by_direction_mₑ": {"at 20° from a": 6.6, "along b": 7.8, "at 20° from the normal to the ab plane": 12}, "hole_density_of_states_mass_mₑ": 6.3, "effective_density_of_valence_states_at_300_K_per_cm3": 3.9e+20, "valence_top_at": "Γ", "distance_to_the_next_valence_band_eV": 0.0}, "ground_state": {"method": "r²SCAN", "program": "our DFT code", "energy_above_hull_meV_per_atom": 0, "magnetic_order_without_4f_moments": "none"}, "notes_on_the_results": {"on_the_method": {"known_error": "We have no test on bands as narrow as its electrons' and holes', whose masses depend strongly on the functional, and whose real carriers often hop as small polarons."}}, "run_times": {"this_property": ["Our DFT code, r²SCAN single point with band energies, 5 runs (64 atoms, 16 k-points): from 25 s (bands at 26 k-points) to 5.5 min (bands at 320 k-points) on 16 vCPUs (AMD EPYC), summing to 11 min.", "BoltzTraP2, band interpolation and Boltzmann transport (64 atoms, 24 bands, 340 irreducible k-points): 6 s on 4 vCPUs (AMD EPYC).", "Together these used 2.9 vCPU-hours."]}}